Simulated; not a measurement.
{"series": "Exchange of hydroxide, oxide or water for L, with a charge of 0, to give Mo(VI) with 1 × L, at a net charge of −1", "what_changes": "the ligand L", "about": "These values are gathered from the members' own records, and the series may have further members that aren't given here. A pair of members is compared in the methods that have both. The methods disagree on it if two put it in opposite orders, each by more than any stated margin, and it's otherwise too close to tell if one is within that margin. Signs are counted likewise. A percentage is null where the mean size is within the margin. Agreement between methods doesn't show that they're right.", "quantities": [{"quantity": "log₁₀ K of exchange, with 12 outer waters", "methods_and_checks": ["Single points in def2-TZVPD and SMD water, with any CCSD(T) in a local approximation (DLPNO) and near its basis limit, on B3LYP-D4's structures and vibrations of the lowest forms that a learned potential proposed, at 25 °C. Any CCSD(T) has ωB97M-V's outer waters. All methods share their arrangements, which scatter by about 6 kJ/mol a solute, so small differences between members may be chance. We found too few measured constants of this sort to check it. As a rough guide, this is the check of our binding constants. Against 553 binding constants that were measured, or follow from measured constants, ωB97M-V's values with 12 outer waters were 2.5 powers of ten off on average (50% of their mean size), with a mean error of +1.8.", {"for": ["L-lactate, as C₃H₆O₃", "L-malate, as C₄H₆O₅", "L-tartrate, as C₄H₆O₆", "acetohydroxamate, as C₂H₅NO₂", "catecholate, as C₆H₆O₂", "glycinate, as C₂H₅NO₂", "glycolate, as C₂H₄O₃", "malonate, as C₃H₄O₄", "maltolate, as C₆H₆O₃", "oxalate, as C₂H₂O₄", "peroxide, as H₂O₂", "phenolate, as C₆H₆O", "phosphate, as H₃PO₄", "picolinate, as C₆H₅NO₂", "salicylate, as C₇H₆O₃", "silicate, as H₄SiO₄"], "about": "The local approximation can err more for a metal's oxo ions than for other species. On seven such reactions it was within 0.04 eV of canonical CCSD(T) for four, and off by 1.0, 2.2 and 2.3 powers of ten for the rest, the last being for HMnO₄'s pKa with no outer waters, which it puts at −2.0 against the canonical −4.3 (about 50% off)."}], "members": [{"member": "8-hydroxyquinolinate, as C₉H₇NO", "note": "[MoO₃(OH)]⁻ + C₉H₇NO ⇌ [MoO₃(C₉H₆NO)(H₂O)]⁻.", "ωB97M-V": 5.5, "PBE0-D3(BJ)": 3.2, "r²SCAN-D4": 5.1}, {"member": "L-lactate, as C₃H₆O₃", "note": "[MoO₃(OH)]⁻ + C₃H₆O₃ ⇌ [MoO₂(C₃H₄O₃)(OH)(H₂O)]⁻.", "ωB97M-V": 3.1, "PBE0-D3(BJ)": 0.8, "r²SCAN-D4": 3.1}, {"member": "L-malate, as C₄H₆O₅", "note": "[MoO₃(OH)]⁻ + C₄H₆O₅ ⇌ [MoO₂(C₄H₄O₅)(OH)(H₂O)]⁻.", "PBE0-D3(BJ)": 0.7, "r²SCAN-D4": 2.4, "CCSD(T)": 3.0}, {"member": "L-tartrate, as C₄H₆O₆", "note": "[MoO₃(OH)]⁻ + C₄H₆O₆ ⇌ [MoO₂(C₄H₄O₆)(OH)(H₂O)]⁻.", "PBE0-D3(BJ)": 0.2, "r²SCAN-D4": 1.1, "CCSD(T)": 2.6}, {"member": "acetate, as C₂H₄O₂", "note": "[MoO₃(OH)]⁻ + C₂H₄O₂ ⇌ [MoO₃(C₂H₃O₂)(H₂O)]⁻.", "ωB97M-V": -0.4, "PBE0-D3(BJ)": -4.3, "r²SCAN-D4": -2.1}, {"member": "acetohydroxamate, as C₂H₅NO₂", "note": "[MoO₃(OH)]⁻ + C₂H₅NO₂ ⇌ [MoO₃(C₂H₄NO₂)]⁻ + H₂O.", "ωB97M-V": 3.2, "PBE0-D3(BJ)": 1.4, "r²SCAN-D4": 2.5}, {"member": "catecholate, as C₆H₆O₂", "note": "[MoO₃(OH)]⁻ + C₆H₆O₂ ⇌ [MoO₂(C₆H₄O₂)(OH)(H₂O)]⁻.", "ωB97M-V": 0.1, "PBE0-D3(BJ)": -2.0, "r²SCAN-D4": -0.3, "CCSD(T)": 0.9}, {"member": "citrate, as C₆H₈O₇", "note": "[MoO₃(OH)]⁻ + C₆H₈O₇ ⇌ [MoO₂(C₆H₆O₇)(OH)]⁻ + H₂O.", "ωB97M-V": 6.2, "PBE0-D3(BJ)": 4.5, "r²SCAN-D4": 5.1}, {"member": "ethylene glycol, as C₂H₆O₂", "note": "[MoO₃(OH)]⁻ + C₂H₆O₂ ⇌ [MoO₃(C₂H₅O₂)]⁻ + H₂O.", "ωB97M-V": -0.7, "PBE0-D3(BJ)": -1.8, "r²SCAN-D4": -1.3}, {"member": "fluoride, as HF", "note": "[MoO₃(OH)]⁻ + HF + H₂O ⇌ [MoO₃F(H₂O)₂]⁻.", "ωB97M-V": 1.7, "PBE0-D3(BJ)": -3.3, "r²SCAN-D4": -0.5}, {"member": "glycinate, as C₂H₅NO₂", "note": "[MoO₃(OH)]⁻ + C₂H₅NO₂ ⇌ [MoO₃(C₂H₄NO₂)(H₂O)]⁻.", "ωB97M-V": 1.1, "PBE0-D3(BJ)": -2.6, "r²SCAN-D4": -0.8}, {"member": "glycolate, as C₂H₄O₃", "note": "[MoO₃(OH)]⁻ + C₂H₄O₃ ⇌ [MoO₂(C₂H₂O₃)(OH)(H₂O)]⁻.", "ωB97M-V": 5.7, "PBE0-D3(BJ)": 2.6, "r²SCAN-D4": 5.1, "CCSD(T)": 5.3}, {"member": "malonate, as C₃H₄O₄", "note": "[MoO₃(OH)]⁻ + C₃H₄O₄ ⇌ [MoO₂(C₃H₂O₄)(OH)(H₂O)]⁻.", "PBE0-D3(BJ)": -2.4, "r²SCAN-D4": -0.2, "CCSD(T)": 2.6}, {"member": "maltolate, as C₆H₆O₃", "note": "[MoO₃(OH)]⁻ + C₆H₆O₃ ⇌ [MoO₃(C₆H₅O₃)(H₂O)]⁻.", "ωB97M-V": 3.3, "r²SCAN-D4": 2.8, "CCSD(T)": 5.6}, {"member": "oxalate, as C₂H₂O₄", "note": "[MoO₃(OH)]⁻ + C₂H₂O₄ ⇌ [MoO₂(C₂O₄)(OH)(H₂O)]⁻.", "ωB97M-V": 6.3, "PBE0-D3(BJ)": 3.2, "r²SCAN-D4": 4.7, "CCSD(T)": 6.1}, {"member": "peroxide, as H₂O₂", "note": "[MoO₃(OH)]⁻ + H₂O₂ ⇌ [MoO₂(O₂)(OH)]⁻ + H₂O.", "ωB97M-V": 3.0, "r²SCAN-D4": 2.9, "CCSD(T)": 3.7}, {"member": "phenolate, as C₆H₆O", "note": "[MoO₃(OH)]⁻ + C₆H₆O ⇌ [MoO₃(C₆H₅O)]⁻ + H₂O.", "ωB97M-V": -0.8, "PBE0-D3(BJ)": -2.1, "r²SCAN-D4": -2.0, "CCSD(T)": 0.5}, {"member": "phosphate, as H₃PO₄", "note": "[MoO₃(OH)]⁻ + H₃PO₄ + H₂O ⇌ [MoO₂(HPO₄)(OH)(H₂O)₂]⁻.", "ωB97M-V": 1.5, "PBE0-D3(BJ)": -2.9, "r²SCAN-D4": -1.0, "CCSD(T)": 1.4}, {"member": "picolinate, as C₆H₅NO₂", "note": "[MoO₃(OH)]⁻ + C₆H₅NO₂ ⇌ [MoO₃(C₆H₄NO₂)(H₂O)]⁻.", "ωB97M-V": 2.4, "PBE0-D3(BJ)": -1.2, "r²SCAN-D4": -0.3}, {"member": "salicylate, as C₇H₆O₃", "note": "[MoO₃(OH)]⁻ + C₇H₆O₃ ⇌ [MoO₂(C₇H₄O₃)(OH)(H₂O)]⁻.", "ωB97M-V": 0.4, "PBE0-D3(BJ)": -4.0, "r²SCAN-D4": -1.8, "CCSD(T)": 1.3}, {"member": "silicate, as H₄SiO₄", "note": "[MoO₃(OH)]⁻ + H₄SiO₄ ⇌ [MoO₃(H₃SiO₄)]⁻ + H₂O.", "ωB97M-V": 1.2, "PBE0-D3(BJ)": 1.0, "CCSD(T)": 2.0}]}, {"quantity": "log₁₀ K of exchange, with no outer waters", "methods_and_checks": ["Single points in def2-TZVPD and SMD water, with any CCSD(T) in a local approximation (DLPNO) and near its basis limit, on B3LYP-D4's structures and vibrations of the lowest forms that a learned potential proposed, at 25 °C. Each species' form was chosen by ωB97M-V, allowing for outer waters, and so needn't be its lowest without them, or in another method. We found too few measured constants of this sort to check it. As a rough guide, this is the check of our binding constants. Against 553 binding constants that were measured, or follow from measured constants, ωB97M-V's values with no outer waters were 9.3 powers of ten off on average (185% of their mean size), with a mean error of +9.3.", {"for": ["L-lactate, as C₃H₆O₃", "L-malate, as C₄H₆O₅", "L-tartrate, as C₄H₆O₆", "acetate, as C₂H₄O₂", "acetohydroxamate, as C₂H₅NO₂", "catecholate, as C₆H₆O₂", "ethylene glycol, as C₂H₆O₂", "fluoride, as HF", "glycinate, as C₂H₅NO₂", "glycolate, as C₂H₄O₃", "malonate, as C₃H₄O₄", "maltolate, as C₆H₆O₃", "oxalate, as C₂H₂O₄", "peroxide, as H₂O₂", "phenolate, as C₆H₆O", "phosphate, as H₃PO₄", "picolinate, as C₆H₅NO₂", "salicylate, as C₇H₆O₃", "silicate, as H₄SiO₄"], "about": "The local approximation can err more for a metal's oxo ions than for other species. On seven such reactions it was within 0.04 eV of canonical CCSD(T) for four, and off by 1.0, 2.2 and 2.3 powers of ten for the rest, the last being for HMnO₄'s pKa with no outer waters, which it puts at −2.0 against the canonical −4.3 (about 50% off)."}]}, {"quantity": "the product's shortest bond from the centre to that ligand, in Å", "methods_and_checks": ["B3LYP-D4 in C-PCM water, with no outer waters. Each species' form was chosen by ωB97M-V, allowing for outer waters, and so needn't be its lowest without them, or in another method."], "members": [{"member": "8-hydroxyquinolinate, as C₉H₇NO", "note": "In [MoO₃(C₉H₆NO)(H₂O)]⁻.", "B3LYP-D4": 2.113}, {"member": "L-lactate, as C₃H₆O₃", "note": "In [MoO₂(C₃H₄O₃)(OH)(H₂O)]⁻.", "B3LYP-D4": 1.93}, {"member": "L-malate, as C₄H₆O₅", "note": "In [MoO₂(C₄H₄O₅)(OH)(H₂O)]⁻.", "B3LYP-D4": 1.954}, {"member": "L-tartrate, as C₄H₆O₆", "note": "In [MoO₂(C₄H₄O₆)(OH)(H₂O)]⁻.", "B3LYP-D4": 1.955}, {"member": "acetate, as C₂H₄O₂", "note": "In [MoO₃(C₂H₃O₂)]⁻.", "B3LYP-D4": 1.977}, {"member": "acetohydroxamate, as C₂H₅NO₂", "note": "In [MoO₃(C₂H₄NO₂)]⁻.", "B3LYP-D4": 2.065}, {"member": "catecholate, as C₆H₆O₂", "note": "In [MoO₂(C₆H₄O₂)(OH)(H₂O)]⁻.", "B3LYP-D4": 1.995}, {"member": "citrate, as C₆H₈O₇", "note": "In [MoO₂(C₆H₆O₇)(OH)]⁻.", "B3LYP-D4": 1.943}, {"member": "ethylene glycol, as C₂H₆O₂", "note": "In [MoO₃(C₂H₅O₂)]⁻.", "B3LYP-D4": 1.886}, {"member": "fluoride, as HF", "note": "In [MoO₃F(H₂O)]⁻.", "B3LYP-D4": 1.927}, {"member": "glycinate, as C₂H₅NO₂", "note": "In [MoO₃(C₂H₄NO₂)(H₂O)]⁻.", "B3LYP-D4": 2.169}, {"member": "glycolate, as C₂H₄O₃", "note": "In [MoO₂(C₂H₂O₃)(OH)(H₂O)]⁻.", "B3LYP-D4": 1.936}, {"member": "malonate, as C₃H₄O₄", "note": "In [MoO₂(C₃H₂O₄)(OH)(H₂O)]⁻.", "B3LYP-D4": 2.035}, {"member": "maltolate, as C₆H₆O₃", "note": "In [MoO₃(C₆H₅O₃)(H₂O)]⁻.", "B3LYP-D4": 2.125}, {"member": "oxalate, as C₂H₂O₄", "note": "In [MoO₂(C₂O₄)(OH)(H₂O)]⁻.", "B3LYP-D4": 2.073}, {"member": "peroxide, as H₂O₂", "note": "In [MoO₂(O₂)(OH)]⁻.", "B3LYP-D4": 1.931}, {"member": "phenolate, as C₆H₆O", "note": "In [MoO₃(C₆H₅O)]⁻.", "B3LYP-D4": 1.917}, {"member": "phosphate, as H₃PO₄", "note": "In [MoO₂(HPO₄)(OH)(H₂O)₂]⁻.", "B3LYP-D4": 1.965}, {"member": "picolinate, as C₆H₅NO₂", "note": "In [MoO₃(C₆H₄NO₂)(H₂O)]⁻.", "B3LYP-D4": 2.164}, {"member": "salicylate, as C₇H₆O₃", "note": "In [MoO₂(C₇H₄O₃)(OH)(H₂O)]⁻.", "B3LYP-D4": 2.037}, {"member": "silicate, as H₄SiO₄", "note": "In [MoO₃(H₃SiO₄)]⁻.", "B3LYP-D4": 1.907}]}]}